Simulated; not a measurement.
{"formula": "Cs2LiIrF6", "space_group": "Fm-3m", "property": "band gap", "method": {"name": "HSE06, without phonons or spin–orbit coupling, but for the values that name the coupling", "program": "dft", "known_error": "We have no test on such crystals, and in our tests on nine compounds of Pd, Pt or Ir without moments, none an oxide, fluoride or chloride, HSE06 missed the measured gap by 0.3 eV on average, either way."}, "notes": ["If this gap lies between the filled and the empty d levels of Ir, excitations within that shell can absorb light far below it.", "The change that spin–orbit coupling makes to the gap is from HSE06 made self-consistent with it."], "values": {"band_gap_eV": 4.41, "gap_type": "direct", "valence_top_at": "X", "conduction_bottom_at": "X", "least_direct_gap_eV": 4.41, "band_gap_with_spin_orbit_eV": 4.12, "least_direct_gap_with_spin_orbit_eV": 4.12}, "structure": {"cell": {"a": 8.572}, "sites": [["Cs", "8c", 0.25, 0.25, 0.25], ["Li", "4a", 0, 0, 0], ["Ir", "4b", 0.5, 0.5, 0.5], ["F", "24e", 0.2621, 0, 0]], "relaxed_in": "r²SCAN", "starting_structure": "a calculated one from the Open Quantum Materials Database"}, "ground_state": {"method": "r²SCAN", "program": "dft", "energy_above_hull_meV_per_atom": 56, "band_gap_eV": 2.77, "band_gap_with_spin_orbit_eV": 2.48, "magnetic_order": "none"}, "run_times": {"this_property": ["HSE06 single point (10 atoms, 4×4×4 k-mesh): 8 s on 16 vCPUs (Intel Xeon).", "HSE06 single point with band energies (10 atoms, 3×3×3 k-mesh, bands at 1 k-point): 6 s on 16 vCPUs (Intel Xeon).", "HSE06+SOC single point with band energies (10 atoms, 3×3×3 k-mesh, bands at 1 k-point): 39 s on 16 vCPUs (Intel Xeon).", "Together these used 14 vCPU-minutes."]}}